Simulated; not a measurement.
{"molecule": "S2Cl2", "what": "The cross section and rate for the ionisation of disulfur dichloride by electrons, with its polarisability, in the gas", "formula": "Cl2S2", "smiles": "ClSSCl", "about": "Each species is calculated as one molecule in vacuum, in its lowest form found. Molecules are chosen to fill series, and some have never been made.", "method": {"structure": "The lowest form found of the neutral, a singlet, from starts that the learned potential OrbMol-v2 proposed. It was relaxed in ωB97X-D3(BJ), in PySCF.", "cross_section": "The binary-encounter-Bethe (BEB) model of Kim and Rudd (Phys. Rev. A 50, 3954), a formula with no fitted constant, on the binding and kinetic energies of Hartree–Fock orbitals from PySCF 2.15.1. Those are in def2-TZVP. The level with the largest share (94%) of the orbital that ωB97X-D3(BJ)'s ion lacks is moved to ωB97M-V's vertical ionisation energy, as is any that lies above that, and the others keep Hartree–Fock's energies, which are often too deep. The rates depend strongly on those levels, so they're rougher than the peak. It's the total over all the ions that a collision gives, but leaves out excitation followed by autoionisation. Orbitals of like energies are listed together. Atoms beyond Ne have that basis uncontracted, and SBKJC core potentials, after Huo and Kim (Chem. Phys. Lett. 319, 576). Ionisation from those cores is left out.", "on_G₀W₀'s_levels": "The same sum, on ωB97X-D3(BJ)'s orbitals in that basis, with their binding energies from PySCF's G₀W₀ (density-fitted, by analytic continuation), and with no level moved. Each estimates a band of the photoelectron spectrum, without spin–orbit coupling, though beyond about 20 eV a real band often breaks up into satellites. Levels that DFT puts deeper than 40 eV only keep DFT's energies, and are marked so. A level's make-up is Löwdin's, in the free atoms' orbitals.", "dipole_and_polarisability": "ωB97M-V without its VV10 term, in PySCF, with all electrons in x2c-TZVPPall and diffuse functions. The polarisability is the electronic part alone, from the dipole in small static fields."}, "checks_against_measurements": ["On 13 measured peak cross sections of main-group molecules (etchants, CO2 and halides of Si, Ga, Ge and Sn), BEB on Hartree–Fock's levels is off by a mean of 1.54 Å² (20.6%), and it misses the limits that were set beforehand (20% in values, 50% in their differences, and 85% of those with the right sign). Its mean signed error is -9.8%, and its largest is 3.71 Å². Its differences between related molecules are 38% off, and 10 of the 11 that are clearly not zero have the right sign. On those 13, BEB on G₀W₀'s levels is off by 22.7%, and misses the limits too. On 7 more (alcohols, oxides of nitrogen and C2H2), which are too few to judge, the two are off by 12.5% and 20.6%, or 16.1% and 19.5% with a rough value for SiMe4.", "The rates, and the cross sections away from the peak, aren't checked.", "On 240 measured photoelectron bands up to 20 eV, of 50 small closed-shell molecules with no metal (matched in order), G₀W₀ is off by a mean of 0.24 eV (1.6%) and at most 1.0 eV, which passes the limit of 3% that was set beforehand. On 58 measured first bands of closed shells, many with heavy atoms, G₀W₀ is off by a mean of 0.15 eV (1.3%) and at most 0.5 eV, which passes the limit of 3% that was set beforehand. Radicals' aren't checked.", "On 16 measured polarisabilities (of hydrides, halides, three metallocenes and OsO4), ωB97M-V is off by a mean of 0.31 Å³ (3.6%), which passes the limit of 6% that was set beforehand, as do its trends. It had no case like this one, so this counts as unchecked."], "vertical_ionisation_energy_eV": {"ωB97M-V": 9.96, "PBE0-D3(BJ)": 9.83, "r²SCAN-D4": 9.68, "B2GP-PLYP-D3(BJ)": 9.9, "CCSD(T)": 10.0}, "Hartree–Fock_orbitals_[binding_eV,kinetic_eV,electrons]": [[10.6, 23.6, 2, "moved to the ionisation energy"], [10.8, 24.0, 2], [12.2, 24.5, 2], [13.3, 23.7, 2], [14.0, 22.4, 4], [15.7, 18.8, 4], [16.9, 22.0, 2], [22.8, 16.6, 2], [27.9, 15.4, 2], [31.1, 13.7, 2], [32.4, 11.1, 2]], "BEB_cross_section_Å²": {"10 eV": 0.0058, "12 eV": 0.484, "15 eV": 1.85, "20 eV": 4.89, "30 eV": 8.95, "50 eV": 12.1, "70 eV": 12.6, "100 eV": 12.0, "200 eV": 9.2, "500 eV": 5.23, "1000 eV": 3.12}, "its_peak": {"eV": 68, "Å²": 12.6}, "BEB_rate_coefficient_for_Maxwellian_electrons_m³_per_s": {"kT = 2 eV": {"value": 2.9e-16, "with_the_methods'_highest_and_lowest_ionisation_energies": [2.9e-16, 3.2e-16]}, "kT = 3 eV": {"value": 2.5e-15, "with_the_methods'_highest_and_lowest_ionisation_energies": [2.5e-15, 2.7e-15]}, "kT = 5 eV": {"value": 1.7e-14, "with_the_methods'_highest_and_lowest_ionisation_energies": [1.7e-14, 1.8e-14]}, "kT = 10 eV": {"value": 9e-14, "with_the_methods'_highest_and_lowest_ionisation_energies": [9e-14, 9.1e-14]}}, "on_G₀W₀'s_levels": {"G₀W₀_levels_[binding_eV,kinetic_eV,electrons,make-up]": [[10.2, 24.3, 4, "57% S 3p, 40% Cl 3p"], [11.5, 24.8, 2, "70% Cl 3p, 25% S 3p"], [12.5, 23.8, 2, "93% Cl 3p"], [13.0, 22.2, 4, "73% Cl 3p, 22% S 3p"], [14.6, 18.9, 4, "58% S 3p, 33% Cl 3p"], [15.9, 22.1, 2, "46% S 3p, 44% Cl 3p"], [20.2, 16.9, 2, "57% S 3s"], [24.1, 15.7, 2, "51% Cl 3s, 29% S 3s"], [26.5, 13.8, 2, "73% Cl 3s"], [27.6, 11.0, 2, "51% S 3s, 37% Cl 3s"]], "BEB_cross_section_Å²": {"12 eV": 0.609, "15 eV": 2.39, "20 eV": 5.88, "30 eV": 10.4, "50 eV": 13.7, "70 eV": 14.1, "100 eV": 13.3, "200 eV": 10.1, "500 eV": 5.7, "1000 eV": 3.39}, "its_peak": {"eV": 66, "Å²": 14.1}, "BEB_rate_coefficient_for_Maxwellian_electrons_m³_per_s": {"kT = 2 eV": 3.7e-16, "kT = 3 eV": 3.2e-15, "kT = 5 eV": 2.1e-14, "kT = 10 eV": 1.1e-13}, "agreement": "Its first level, at 10.06 eV, is 1% above ωB97M-V's vertical ionisation energy without its spin–orbit shift. Its peak is 12% above that on Hartree–Fock's levels, and its rate at kT = 3 eV is 24% above theirs."}, "in_ωB97M-V": {"dipole_moment_D": 0.85, "mean_polarisability_Å³": 11.2}, "atoms_in_ωB97X-D3(BJ)_Å": "Cl 0.000 0.000 0.000; S -1.209 1.443 0.788; S -2.741 1.599 -0.411; Cl -4.078 0.174 0.176", "run_times": ["ωB97X-D3(BJ) relaxations of a neutral species, with its vibrations, and its single points in four functionals and with spin–orbit coupling, and its ions at that structure, its Hartree–Fock orbitals and its dipole in small fields, in PySCF (4 atoms): 238 s on 4 vCPUs (AMD EPYC).", "ωB97X-D3(BJ) single points of a neutral and its cation, with the neutral's Hartree–Fock orbitals and G0W0 levels, in PySCF (4 atoms): 28 s on 4 vCPUs (AMD EPYC)."]}